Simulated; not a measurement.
{"formula": "LiSrN", "space_group": "P4_2/mmc", "property": "relaxed structure and formation energy", "method": {"name": "r²SCAN", "program": "dft", "known_error": "On compounds other than oxides and halides in our tests, it missed measured formation enthalpies by 0.06 eV per atom and volumes by 1.6% on average. Its competing phases and elements may have used one too. Put on one zero, their energies agreed within 0.13 meV per atom in nine of ten, but about one magnetic run in fifty ended in another state."}, "notes": ["A learned potential took the relaxation's first steps, and DFT finished it. No distortion of lower symmetry was looked for, except any that an order of spins or orbitals brings, so the crystal may be unstable against one.", "The hull is built from a list of measured and predicted phases of these elements, in the same method. Most of those were relaxed by a learned potential and then loosely by DFT, which in a few left the potential's cell as it was.", "The formation energy is relative to bcc Li, fcc Sr (ferromagnetic in r²SCAN, unlike the real metal; the moments lower that metal by about 8 meV per Sr atom) and N₂ molecules."], "caution": "Some of these results are doubtful; see the notes after them.", "values": {"formation_energy_eV_per_atom": -0.609, "energy_above_hull_meV_per_atom": 0, "cohesive_energy_eV_per_atom": 3.33, "band_gap_eV": 0.63, "gap_is_direct": false, "least_direct_gap_eV": 1.23, "density_g_per_cm3": 3.34, "volume_Å3_per_atom": 17.99, "magnetic_order": "none", "dimensions_of_bonding": 3, "is_polar": false, "nearest_neighbours_Å": {"Li–N": 1.96, "Sr–N": 2.63}, "neighbours": {"Li": "2 N at 1.96 Å (180° apart)", "Sr": "4 N at 2.63 Å [SrN₄ tetrahedron, angles 96 to 117°]", "N": "2 Li at 1.96 Å (180° apart) and 4 Sr at 2.63 Å [NLi₂Sr₄ octahedron, angles 84 to 96°]"}, "shortest_distances_of_other_pairs_Å": {"Li–Sr": 3.28, "Li–Li": 3.53, "Sr–Sr": 3.53}, "lowest_mixture_of_other_formulas": [{"formula": "Li4SrN2", "space_group": "I4_1/amd", "share_of_atoms": 0.583, "formation_energy_eV_per_atom": -0.531, "structure_is_from": "the Materials Project"}, {"formula": "Sr2N", "space_group": "R-3m", "share_of_atoms": 0.25, "formation_energy_eV_per_atom": -0.683, "structure_is_from": "the Materials Project"}, {"formula": "SrN", "space_group": "C2/m", "share_of_atoms": 0.167, "formation_energy_eV_per_atom": -0.679, "structure_is_from": "the Materials Project"}], "energy_above_that_mixture_meV_per_atom": -15}, "structure": {"cell": {"a": 3.911, "c": 7.059}, "sites": [["Li", "2a", 0, 0, 0], ["Sr", "2f", 0.5, 0.5, 0.25], ["N", "2c", 0, 0.5, 0]], "relaxed_in": "r²SCAN", "before_relaxation": {"source": "a calculated one from the Materials Project", "space_group": "P4_2/mmc", "cell": {"a": 3.921, "c": 7.06}, "sites": [["Li", "2a", 0, 0, 0], ["Sr", "2f", 0.5, 0.5, 0.25], ["N", "2c", 0, 0.5, 0]]}}, "notes_on_the_results": {"notes": ["With a gap as narrow as this crystal's, r²SCAN can put the wrong valley lowest, as it does in Ge.", "Through its 4 N, Sr shares edges with 2 Sr, and corners with 8 Sr (Sr–N–Sr 96 to 180°). That count leaves out Li.", "Another structure of this formula, one built by analogy with a form of LiCaN, in space group Pnma, lies 3 meV per atom above the crystal, which counts as a tie, and its volume is about 8% smaller.", "The relaxed crystal is itself among the listed phases, one from the Materials Project, and the Materials Project or the COD lists a sample in its space group.", "No moments survive from a start with parallel spins.", "The band gap is indirect, from M to Γ. The least direct gap lies at Γ.", "At its size, the gap in r²SCAN is typically 20 to 40% too narrow, by our tests, and can be under half the real one."]}, "run_times": {"relaxation_and_ground_state": ["r²SCAN single point, 2 runs (6 atoms): 5 s (96 k-points, spin-polarised) and 6 s (384 k-points) on 4 vCPUs (AMD EPYC).", "r²SCAN relaxation (6 atoms, 192 k-points, 4 steps): 10 s on 4 vCPUs (Intel Xeon).", "r²SCAN single point with band energies, 2 runs (6 atoms, 192 k-points): 6 s (bands at 6 k-points) and 7 s (bands at 121 k-points) on 4 vCPUs (AMD EPYC).", "Together these used 2.3 vCPU-minutes."]}}